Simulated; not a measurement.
{"formula": "AgBiIn4S8", "space_group": "R3m", "property": "orbital make-up of the electronic states", "method": {"name": "r²SCAN, with Löwdin's projections of the states", "program": "our DFT code", "known_error": "In our tests on 61 crystals, our DFT code and VASP agreed within 0.05 eV on a centre and 1 point on a share nine times in ten, but another choice of orbitals often changes a share by 10 to 60% of itself, and typically moves a centre by 0.1 eV, or by 0.3 for an early metal's d and 0.7 for a metal's p."}, "notes": ["Our DFT code projects the states on free atoms' orbitals, made orthogonal by Löwdin's method, and our own script averages over energy, so counts and shares are approximate.", "A shell's centre is the mean energy of the middle 80% of its filled states, over all its element's atoms, and its marks are the means around their 10% and 90% points. Its count includes its share of the bonds, so a formally empty shell has one too.", "Energies are from the valence-band top, and states are counted down to −12 eV, or −17 for Bi 6s, Bi 6p, In 5s, In 5p and S 3p. A shell may have gaps between its marks, so its centre is a mean and needn't be a level. Weight in a distant band can pull a mark far out, and the centre too.", "The shares of the highest filled and the lowest empty state are means over any states that are degenerate with them. Those within 0.3 eV can differ, since a flatter band nearby can outweigh that state.", "The rest of the states lies in shells that aren't named, such as most elements' outer s, or in no orbital, as between the atoms. Most metals' empty p shells aren't projected on, so their neighbours' counts and shares take in part of that weight.", "These states are calculated without spin–orbit coupling, which would split Bi 6p and In 5p.", "The remaining notes are on the crystal's structure and ground state.", "r²SCAN puts Cu's and Ag's filled d levels too high, so such a compound's gap is typically 0.6 to 1.1 eV too narrow, and can close."], "structure": {"cell": {"a": 7.782, "c": 19.203}, "sites": [["Ag", "3a", 0, 0, 0], ["Bi", "3a", 0, 0, 0.3663], ["In", "3a", 0, 0, 0.7494], ["In", "9b", 0.1595, 0.8405, 0.2069], ["S", "3a", 0, 0, 0.1308], ["S", "3a", 0, 0, 0.6152], ["S", "9b", 0.1611, 0.8389, 0.4648], ["S", "9b", 0.1732, 0.8268, 0.9487]], "relaxed_in": "r²SCAN", "starting_structure": "a calculated one from the Alexandria database"}, "values": {"filled_shells": {"Ag 4d": {"electrons_per_atom": 9.8, "centre_eV": -2.83, "lower_mark_eV": -4.1, "upper_mark_eV": -0.9}, "Bi 6s": {"electrons_per_atom": 2.0, "centre_eV": -9.52, "lower_mark_eV": -13.8, "upper_mark_eV": -1.2}, "Bi 6p": {"electrons_per_atom": 2.1, "centre_eV": null, "lower_mark_eV": null, "upper_mark_eV": -1.8}, "In 5s": {"electrons_per_atom": 0.9, "centre_eV": -6.31, "lower_mark_eV": -13.0, "upper_mark_eV": -3.7}, "In 5p": {"electrons_per_atom": 1.5, "centre_eV": null, "lower_mark_eV": null, "upper_mark_eV": -1.9}, "S 3p": {"electrons_per_atom": 4.7, "centre_eV": -2.59, "lower_mark_eV": -5.3, "upper_mark_eV": -0.7}}, "shares_within_0.3_eV_of_the_valence_band_top_percent": {"S 3p": 75, "Bi 6s": 10, "Ag 4d": 9, "Bi 6p": 2, "In 5p": 1, "the rest": 3}, "shares_within_0.3_eV_of_the_conduction_band_bottom_percent": {"In 5s": 44, "S 3p": 23, "In 5p": 10, "Ag 4d": 2, "Bi 6s": 1, "the rest": 20}, "shares_of_the_highest_filled_state_percent": {"S 3p": 78, "Bi 6s": 13, "Ag 4d": 4, "Bi 6p": 2, "In 5p": 1, "the rest": 2}, "shares_of_the_lowest_empty_state_percent": {"In 5s": 41, "S 3p": 26, "In 5p": 9, "Ag 4d": 5, "Bi 6s": 1, "the rest": 18}}, "ground_state": {"method": "r²SCAN", "program": "our DFT code", "energy_above_hull_meV_per_atom": 22, "magnetic_order": "none"}, "notes_on_the_results": {"notes": ["Part of Bi 6p lies far down, among the s bands, which pull its lower mark down to −12.0 eV, and can pull its centre too, which comes out at −4.30 eV, so neither is given as a value.", "Part of In 5p lies far down, among the s bands, which pull its lower mark down to −13.1 eV, and can pull its centre too, which comes out at −6.20 eV, so neither is given as a value."]}, "run_times": {"this_property": ["Our DFT code, r²SCAN single point with density of states (14 atoms, 5×5×5 k-mesh, 9×9×9 k-mesh for the density of states): 31 s on 16 vCPUs (AMD EPYC)."]}}